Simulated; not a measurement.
{"formula": "Tl2MnPa2S6", "space_group": "C2/m", "property": "band gap", "method": {"name": "HSE06, without phonons or spin–orbit coupling", "program": "dft", "known_error": "We have no test on such magnets, and in our tests on four magnetic dioxides of actinides HSE06 missed the measured gap by 0.3 eV on average."}, "notes": ["The least direct gap is taken within one spin.", "Spin–orbit coupling, which is left out, may narrow this gap.", "In our tests on 202 insulators with thallium, it took 0.15 eV off the gap in the median, and up to 1.0.", "HSE06's band edges were sought on its k-mesh, at points where the ground state's bands lie at or near their edges, and where its own levels pointed to a narrower gap. So a place that symmetry doesn't fix is usually taken from those bands, and is only rough.", "HSE06 can hold up moments and open a false gap in a compound that is really a metal, as many with one d electron or a mixed valence are.", "HSE06 with spin–orbit coupling isn't set up here for magnets.", "Coordinates of k are in the reciprocal axes of the conventional cell.", "The remaining notes are on the crystal's structure and ground state.", "Few compounds of Pa have been made, so a missing competing phase is likelier than usual.", "A partly filled 5f shell has several states in r²SCAN, and a calculation can end in one that is up to 0.1 eV per atom above the lowest, with another gap and another ranking of the magnetic orders.", "r²SCAN puts the filled 5f levels of protactinium too high and the empty ones too low, so the real gap may be much wider than r²SCAN's.", "r²SCAN+rVV10 can choose the wrong magnetic order, or give one to a crystal that really has none."], "caution": "The crystal's structure or ground state is in some doubt; see the notes after the results.", "structure": {"cell": {"a": 6.832, "b": 11.84, "c": 7.846, "beta": 106.81}, "sites": [["Tl", "4g", 0, 0.1666, 0], ["Mn", "2c", 0, 0, 0.5], ["Pa", "4h", 0, 0.3338, 0.5], ["S", "4i", 0.2549, 0, 0.3079], ["S", "8j", 0.2299, 0.165, 0.6973]], "relaxed_in": "r²SCAN+rVV10", "starting_structure": "a calculated one from the Alexandria database"}, "values": {"band_gap_eV": 1.6, "gap_type": "indirect", "valence_top_at": "zone-boundary point k = (0, 0, 0.5)", "conduction_bottom_at": "near k = (0.57, 0, −0.37)", "least_direct_gap_eV": 1.74, "least_direct_gap_at": "near k = (0.57, 0, −0.37)", "band_gap_with_spin_orbit_eV": null}, "ground_state": {"method": "r²SCAN+rVV10", "program": "dft", "energy_above_hull_meV_per_atom": 79, "band_gap_eV": 0.21, "band_gap_with_spin_orbit_eV": 0.0, "magnetic_order": "ferrimagnetic", "kind_of_order_is_decided_in_this_method": false}, "notes_on_the_results": {"notes": ["Both edges belong to the minority spin.", "The remaining notes are on the crystal's structure and ground state.", "The ground state's moments on protactinium are the spins alone, without the orbital moments that spin–orbit coupling brings. The real moments on protactinium, and their order, may be quite different, or they may vanish.", "The magnetic order is undecided, since the lowest states are too close to rank with confidence.", "The gap depends on the order: in r²SCAN+rVV10 and on the same k-points, another state, with opposed spins and no net moment, has a gap that is 0.19 eV wider.", "Against the structure on which the magnetic orders were first compared, the lowest one's relaxation strains the crystal by up to 2.0%."]}, "run_times": {"this_property": ["HSE06 single point with band energies, 2 runs (11 atoms, 3×3×3 k-mesh, bands at 9 k-points, spin-polarised): 3.1 to 9.9 min each on 16 vCPUs (AMD EPYC).", "PBEsol+U single point, 2 runs (11 atoms, 12 k-points, spin-polarised): 9 to 24 s each on 4 vCPUs (AMD EPYC).", "PBEsol+U single point (11 atoms, 12 k-points, spin-polarised): 39 s on 16 vCPUs (AMD EPYC).", "PBEsol+U search for the lowest filling of the orbitals (11 atoms, 12 k-points, spin-polarised, light settings): 96 s on 4 vCPUs (AMD EPYC).", "Together these used 3.8 vCPU-hours."]}}